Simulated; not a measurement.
{"formula": "Ca2Cu(PO4)2", "space_group": "P-1", "property": "band gap and magnetic moments under pressure", "method": {"name": "r²SCAN, from cells of slightly less and more volume with the shape and atoms relaxed, at 0 K", "program": "dft", "known_error": "In our tests of r²SCAN on nine mostly stiff crystals without moments, the gap's dE/d ln V was on average 1.0 eV from the measured one and its dE/dP 7 meV per GPa, though a soft crystal's error per GPa can be many times that, and those tests say nothing of a magnet's slopes."}, "notes": ["The remaining notes are on the crystal's structure and ground state.", "r²SCAN can choose the wrong magnetic order, or give one to a crystal that really has none."], "caution": "Some of these results are doubtful; see the notes after them.", "structure": {"cell": {"a": 4.738, "b": 5.74, "c": 6.654, "alpha": 78.03, "beta": 87.63, "gamma": 72.13}, "sites": [["Ca", "2i", 0.3044, 0.313, 0.3262], ["Cu", "1a", 0, 0, 0], ["P", "2i", 0.3771, 0.2833, 0.7952], ["O", "2i", 0.2288, 0.5449, 0.663], ["O", "2i", 0.2211, 0.2331, 1.0013], ["O", "2i", 0.3044, 0.7195, 0.1559], ["O", "2i", 0.3737, 0.0881, 0.6704]], "relaxed_in": "r²SCAN", "starting_structure": "a calculated one from the Open Quantum Materials Database"}, "values": {"gap_slope_with_pressure_meV_per_GPa": 10.6, "gap_slope_with_log_volume_eV": -0.67, "least_direct_gap_slope_with_log_volume_eV": 1.52, "log_moment_slope_with_log_volume": 0.08, "hydrostatic_bulk_modulus_GPa": 62.6}, "ground_state": {"method": "r²SCAN", "program": "dft", "energy_above_hull_meV_per_atom": 0, "band_gap_eV": 1.92, "magnetic_order": "ferromagnetic", "kind_of_order_is_decided_in_this_method": false}, "notes_on_the_results": {"notes": ["With 2% less and more volume (steps of 0.02 in ln V), and the shape and atoms relaxed, in the same magnetic order, the pressure changes by +1.33 and −1.17 GPa, which is a bulk modulus of 62.6 GPa. Each 1% of volume changes a by 0.32%, b by 0.49% and c by 0.39%, and the angles too.", "The r²SCAN gap changes by +14 meV when squeezed and by −12 meV when stretched, so dE/d ln V is −0.67 eV and dE/dP is 10.6 meV per GPa.", "The least direct gap changes by −33 meV when squeezed and by +28 meV when stretched, so its dE/d ln V is 1.52 eV and its dE/dP is −24.4 meV per GPa.", "The integral of the spin density's size, which is 0.09 μB per atom, changes by −0.16% when squeezed and by +0.16% when stretched, so d ln m/d ln V is 0.08. The net moment doesn't change.", "A slope of under 1 eV in the volume is within the method's error, so even its sign is unsure.", "The remaining notes are on the crystal's structure and ground state.", "The magnetic order is undecided, since the lowest states are too close to rank with confidence.", "Without a U, the gap in r²SCAN of a compound with moments on an open d shell can be several times too narrow."]}, "run_times": {"this_property": ["r²SCAN relaxation in a fixed cell, 11 runs (13 atoms, 240 k-points, spin-polarised): from 25 s (4 steps) to 48 s (6 steps) on 16 vCPUs, summing to 6.3 min.", "r²SCAN single point with band energies, 3 runs (13 atoms, 240 k-points, spin-polarised): from 18 s (bands at 87 k-points) to 25 s (bands at 109 k-points) on 16 vCPUs (AMD EPYC), summing to 64 s.", "Together these used 2.0 vCPU-hours."]}}